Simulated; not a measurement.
{"formula": "TaPt3Cu", "space_group": "C2/c", "property": "electric field gradients and quadrupole couplings", "method": {"name": "r²SCAN", "program": "dft", "known_error": "These runs use's own PAW data, which differ from the ground state's."}, "notes": ["The gradients are for atoms at rest. Vzz is the tensor's principal value of largest size. A coupling is the size of eQVzz/h, for the isotope's tabulated quadrupole moment Q (Stone, IAEA, INDC(NDS)-0833, 2021). A site's number counts its element's sites in the structure's order.", "Spin–orbit coupling is left out, which can move the gradients at and beside Ta and Pt. In our tests it moved some heavy elements' by next to nothing, and Bi's in Bi₂Se₃ by over half."], "caution": "Some of these results are doubtful; see the notes after them.", "structure": {"cell": {"a": 4.729, "b": 14.115, "c": 4.71, "beta": 107.69}, "sites": [["Ta", "4e", 0, 0.1473, 0.25], ["Pt", "4e", 0, 0.556, 0.25], ["Pt", "4e", 0, 0.7496, 0.25], ["Pt", "4e", 0, 0.9457, 0.25], ["Cu", "4e", 0, 0.3524, 0.25]], "relaxed_in": "r²SCAN", "starting_structure": "a calculated one from the Alexandria database"}, "values": {"sites": {"Ta": {"Vzz_1e21_V_per_m2": 11.1, "asymmetry": 0.69, "isotope": "181Ta", "quadrupole_coupling_size_MHz": 854, "highest_NQR_line_MHz": 174}, "Pt1": {"Vzz_1e21_V_per_m2": 6.27, "asymmetry": 0.66, "Vzz_axis": "at 51° to its shortest bond (to Cu)"}, "Pt2": {"Vzz_1e21_V_per_m2": -5.54, "asymmetry": 0.81, "Vzz_axis": "along b (towards a neighbouring Pt)"}, "Pt3": {"Vzz_1e21_V_per_m2": 9.03, "asymmetry": 0.65, "Vzz_axis": "at 38° to its shortest bond (to Ta)"}, "Cu": {"Vzz_1e21_V_per_m2": 2.95, "asymmetry": 0.61, "isotope": "63Cu", "quadrupole_coupling_size_MHz": 15.7, "highest_NQR_line_MHz": 8.32}}}, "ground_state": {"method": "r²SCAN", "program": "dft", "energy_above_hull_meV_per_atom": 63, "magnetic_order": "none"}, "notes_on_the_results": {"notes": ["By Löwdin's projections in the DFT code, Pt1's d orbitals hold 8.98 electrons, and dxy + dx²−y² − (dxz + dyz)/2 − dz² is +0.04, with z along the axis of Vzz; Pt2's d orbitals hold 8.93 electrons, and dxy + dx²−y² − (dxz + dyz)/2 − dz² is −0.01, with z along the axis of Vzz; Pt3's d orbitals hold 8.97 electrons, and dxy + dx²−y² − (dxz + dyz)/2 − dz² is +0.01, with z along the axis of Vzz. These counts move charge from anions to cations, so they compare only between sites with like neighbours, and to about 0.03 electron. A positive imbalance makes Vzz more positive, but uneven p orbitals, which aren't counted, often outweigh it.", "The gradient at Pt1, Pt2 and Pt3 is what is left of large parts that cancel.", "At Ta and Cu, a coarser mesh of k-points may change the gradient by up to a quarter, or by 0.04 × 10²¹ V/m² where it is small.", "We haven't compared a gradient at Pt1, Pt2 and Pt3 with measurement, so the known error doesn't cover it.", "Where the asymmetry is near 1, Vzz's sign and axis say little."]}, "run_times": {"this_property": ["r²SCAN single point with electric field gradients (10 atoms, 2,700 k-points): 1.9 min on 16 vCPUs (Intel Xeon).", "r²SCAN single point with electric field gradients on a coarser k-mesh as a check (10 atoms, 1,512 k-points): 54 s on 16 vCPUs (Intel Xeon).", "r²SCAN single point (10 atoms, 675 k-points): 19 s on 16 vCPUs (AMD EPYC).", "Together these used 51 vCPU-minutes."]}}